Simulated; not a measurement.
{"formula": "Sr2ScPd4Sb3", "space_group": "P-4m2", "property": "plasma frequency and Fermi velocity", "method": {"name": "r²SCAN", "program": "The DFT code and BoltzTraP2 26.3.1", "known_error": "In our tests on 28 metals, its plasma frequencies missed the measured ones by 13% in the median and were mostly too high, most of all in the magnets Fe and FeSn, at 1.7 and 2.6 times the measured."}, "notes": ["BoltzTraP2 interpolated the bands from 234 irreducible k-points. The sums over the Fermi surface are at 300 K, without spin–orbit coupling. The plasma frequency is Drude's, unscreened. All electrons are taken to have one mean free path λ, which isn't calculated. Correlations that make electrons heavier are left out."], "structure": {"cell": {"a": 4.508, "c": 11.34}, "sites": [["Sr", "2g", 0, 0.5, 0.2668], ["Sc", "1a", 0, 0, 0], ["Pd", "1c", 0.5, 0.5, 0.5], ["Pd", "1d", 0, 0, 0.5], ["Pd", "2g", 0, 0.5, 0.8638], ["Sb", "1b", 0.5, 0.5, 0], ["Sb", "2g", 0, 0.5, 0.6299]], "relaxed_in": "r²SCAN", "starting_structure": "a calculated one from the Alexandria database"}, "values": {"plasma_frequency_eV": 3.14, "rms_fermi_velocity_1e5_m_per_s": 3.71, "resistivity_times_mean_free_path_1e-16_ohm_m2": 19.8, "lowest_plasma_frequency_eV": 2.56, "highest_plasma_frequency_eV": 3.39, "resistivity_times_mean_free_path_along_best_axis_1e-16_ohm_m2": 17.2, "resistivity_times_mean_free_path_along_worst_axis_1e-16_ohm_m2": 28.6}, "ground_state": {"method": "r²SCAN", "program": "dft", "energy_above_hull_meV_per_atom": 81, "magnetic_order": "none"}, "notes_on_the_results": {"notes": ["The plasma frequency is 3.39 eV in the ab plane and 2.56 along c, with a root mean square of 3.14. On their own k-mesh, these sums have 0.63 states per eV and atom at the Fermi level.", "The resistivity times λ is 17.2 × 10⁻¹⁶ Ω m² in the ab plane and 28.6 along c, with a harmonic mean of 19.8."]}, "run_times": {"this_property": ["r²SCAN single point with band energies (10 atoms, 196 k-points, bands at 42 k-points): 30 s on 4 vCPUs (AMD EPYC).", "r²SCAN single point with band energies, 4 runs (10 atoms, 196 k-points): from 12 s (bands at 234 k-points) to 56 s (bands at 320 k-points) on 16 vCPUs, summing to 2.0 min.", "BoltzTraP2, band interpolation and Boltzmann transport, 3 runs (10 atoms, 6 bands): from 3 s (42 irreducible k-points) to 4 s (234 irreducible k-points) on 4 vCPUs (AMD EPYC), summing to 11 s.", "Together these used 35 vCPU-minutes."]}}